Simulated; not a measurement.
{"formula": "K2PbGeO4", "space_group": "Pmn2_1", "property": "band gap", "method": {"name": "HSE06, without phonons or spin–orbit coupling, but for the values that name the coupling", "program": "dft", "known_error": "In our tests on 56 compounds of Tl, Pb or Bi, HSE06 without spin–orbit coupling missed the measured gap by 0.5 eV on average, and was usually too wide."}, "notes": ["HSE06's band edges were sought on its k-mesh, at points where the ground state's bands lie at or near their edges, and where its own levels pointed to a narrower gap. So a place that symmetry doesn't fix is usually taken from those bands, and is only rough.", "The change that spin–orbit coupling makes to the gap is from HSE06 made self-consistent with it.", "In our tests on 16 gaps under 4 eV, HSE06 with the coupling was 0.2 eV narrower than measured on average, and it can be 1 eV narrower in an ionic crystal.", "Coordinates of k are in the reciprocal axes of the conventional cell."], "values": {"band_gap_eV": 4.41, "gap_type": "direct", "valence_top_at": "near k = (0.46, 0.5, 0)", "conduction_bottom_at": "near k = (0.46, 0.5, 0)", "least_direct_gap_eV": 4.41, "band_gap_with_spin_orbit_eV": 4.17, "gap_type_with_spin_orbit": "indirect, but nearly direct", "least_direct_gap_with_spin_orbit_eV": 4.2}, "structure": {"cell": {"a": 8.015, "b": 6.603, "c": 5.605}, "sites": [["K", "4b", 0.2408, 0.1852, 0], ["Pb", "2a", 0, 0.7091, 0.0036], ["Ge", "2a", 0, 0.3521, 0.5261], ["O", "2a", 0, 0.4152, 0.8376], ["O", "2a", 0, 0.5879, 0.3701], ["O", "4b", 0.1843, 0.216, 0.4763]], "relaxed_in": "r²SCAN", "starting_structure": "a calculated one from the Alexandria database"}, "ground_state": {"method": "r²SCAN", "program": "dft", "energy_above_hull_meV_per_atom": 31, "band_gap_eV": 3.67, "band_gap_with_spin_orbit_eV": 3.42, "magnetic_order": "none"}, "run_times": {"this_property": ["HSE06 single point with band energies, 2 runs (16 atoms): 8 s (18 k-points, bands at 3 k-points) and 41 s (24 k-points, bands at 7 k-points) on 16 vCPUs.", "HSE06+SOC single point with band energies (16 atoms, 18 k-points, bands at 3 k-points): 2.7 min on 16 vCPUs (Intel Xeon).", "Together these used 57 vCPU-minutes."]}}